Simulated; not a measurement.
{"material": "amorphous Y₂O₃ on GaN", "family": "amorphous insulators on GaN and silicon carbide", "design": {"channel": "GaN", "host": "Y", "guest": null, "share": 0.1, "nitrogen": 0}, "what": "one periodic stack of amorphous Y₂O₃ and GaN(0001), with two interfaces", "formula": "Ga120Y42H18N120O72", "method": "Quenched from the melt with the learned potential PET-MAD, and partly relaxed in r²SCAN with the channel's inner planes held. The barriers use this stack's line-up, HSE06 edges for the channel, and dielectric-dependent PBE0 edges for the vibrating glass. The channel is two mirrored halves, whose backs are capped with hydrogen and face each other across a gap.", "check_against_measurements": {"summary": "Barriers for holes were compared with 18 photoemission values from three groups, mostly of simple oxides on GaN. A change of insulator within one group's values was 0.63 eV off, against 1.03 eV for predicting no change, but among the metal oxides alone it was hardly better than predicting no change. Barriers for electrons failed the same check (1.6 eV off, no better than no change), and oxynitrides, the interface's own dipole and the other properties are unchecked.", "properties": {"barrier for holes": {"bar": "missed, with an error in a change of 0.63 eV, where 0.5 was allowed and predicting no change gives 1.03", "least_change_taken_as_resolved": "0.65 eV"}}, "failed": {"barrier for electrons": "an error in a change of 1.63 eV, against a bar of 0.50 and 1.60 for predicting no change"}}, "caveats": ["The hybrid's gaps of these glasses can miss those of real films by about 2 eV either way. Silica's is 9.9 eV against a measured 8.9 (Afanas'ev and Stesmans, 2000), and MgO's barriers on GaN are 2.3 eV for holes and 0.1 for electrons, against a measured 1.2 and 2.8 (Supardan and colleagues, 2019)."], "caution": "Some of these results are doubtful; see the notes after them.", "quench_ps": 13.8, "barriers_ev": {"electrons": 1.62, "holes": 0.687}, "r2scan_gap_at_one_k_point_ev": 1.798, "largest_force_left_ev_angstrom": 0.79, "structure_from_learned_potential": {"lattice_angstrom": [[9.567, 5.524, 0.0], [-9.567, 5.524, 0.0], [0.0, 0.0, 48.682]], "sites_fractional": [["Ga", 0.9999, 0.4972, 0.5775], ["Ga", 0.1689, 0.8345, 0.5765], ["Ga", 0.0017, 0.0005, 0.5789], ["Ga", 0.1785, 0.3314, 0.5771], ["Ga", 0.3292, 0.6613, 0.5784], ["Ga", 0.3332, 0.1623, 0.5754], ["Ga", 0.5041, 0.5084, 0.5759], ["Ga", 0.6682, 0.8344, 0.5687], ["Ga", 0.5052, 0.0055, 0.5762], ["Ga", 0.6648, 0.3442, 0.5767], ["Ga", 0.8424, 0.6706, 0.5762], ["Ga", 0.8381, 0.1701, 0.578], ["N", 0.1663, 0.6652, 0.5638], ["N", 0.3373, 0.998, 0.5625], ["N", 0.1657, 0.1622, 0.563], ["N", 0.3364, 0.504, 0.5628], ["N", 0.4981, 0.8317, 0.5641], ["N", 0.4966, 0.3365, 0.5628], ["N", 0.6746, 0.6707, 0.5621], ["N", 0.8359, 0.0027, 0.5636], ["N", 0.6716, 0.1748, 0.5642], ["N", 0.8364, 0.5014, 0.5631], ["N", 0.0048, 0.8387, 0.5631], ["N", 0.0072, 0.3329, 0.5644], ["Ga", 0.1662, 0.6663, 0.5236], ["Ga", 0.3333, 0.9995, 0.5228], ["Ga", 0.1663, 0.1661, 0.5232], ["Ga", 0.3333, 0.5005, 0.5231], ["Ga", 0.4971, 0.8326, 0.5226], ["Ga", 0.4994, 0.3334, 0.523], ["Ga", 0.6677, 0.6651, 0.5219], ["Ga", 0.8365, 0.0028, 0.5226], ["Ga", 0.6678, 0.1684, 0.5237], ["Ga", 0.8341, 0.4998, 0.5232], ["Ga", 0.001, 0.8347, 0.5234], ["Ga", 0.0016, 0.3338, 0.5239], ["N", 0.0, 0.5, 0.5098], ["N", 0.1667, 0.8333, 0.5098], ["N", 0.0, 0.0, 0.5098], ["N", 0.1667, 0.3333, 0.5098], ["N", 0.3333, 0.6667, 0.5098], ["N", 0.3333, 0.1667, 0.5098], ["N", 0.5, 0.5, 0.5098], ["N", 0.6667, 0.8333, 0.5098], ["N", 0.5, 0.0, 0.5098], ["N", 0.6667, 0.3333, 0.5098], ["N", 0.8333, 0.6667, 0.5098], ["N", 0.8333, 0.1667, 0.5098], ["Ga", 0.0, 0.5, 0.4696], ["Ga", 0.1667, 0.8333, 0.4696], ["Ga", 0.0, 0.0, 0.4696], ["Ga", 0.1667, 0.3333, 0.4696], ["Ga", 0.3333, 0.6667, 0.4696], ["Ga", 0.3333, 0.1667, 0.4696], ["Ga", 0.5, 0.5, 0.4696], ["Ga", 0.6667, 0.8333, 0.4696], ["Ga", 0.5, 0.0, 0.4696], ["Ga", 0.6667, 0.3333, 0.4696], ["Ga", 0.8333, 0.6667, 0.4696], ["Ga", 0.8333, 0.1667, 0.4696], ["N", 0.1667, 0.6667, 0.4565], ["N", 0.3333, 1.0, 0.4565], ["N", 0.1667, 0.1667, 0.4565], ["N", 0.3333, 0.5, 0.4565], ["N", 0.5, 0.8333, 0.4565], ["N", 0.5, 0.3333, 0.4565], ["N", 0.6667, 0.6667, 0.4565], ["N", 0.8333, 1.0, 0.4565], ["N", 0.6667, 0.1667, 0.4565], ["N", 0.8333, 0.5, 0.4565], ["N", 0.0, 0.8333, 0.4565], ["N", 1.0, 0.3333, 0.4565], ["Ga", 0.1667, 0.6667, 0.4163], ["Ga", 0.3333, 1.0, 0.4163], ["Ga", 0.1667, 0.1667, 0.4163], ["Ga", 0.3333, 0.5, 0.4163], ["Ga", 0.5, 0.8333, 0.4163], ["Ga", 0.5, 0.3333, 0.4163], ["Ga", 0.6667, 0.6667, 0.4163], ["Ga", 0.8333, 1.0, 0.4163], ["Ga", 0.6667, 0.1667, 0.4163], ["Ga", 0.8333, 0.5, 0.4163], ["Ga", 0.0, 0.8333, 0.4163], ["Ga", 1.0, 0.3333, 0.4163], ["N", 0.0, 0.5, 0.4031], ["N", 0.1667, 0.8333, 0.4031], ["N", 0.0, 0.0, 0.4031], ["N", 0.1667, 0.3333, 0.4031], ["N", 0.3333, 0.6667, 0.4031], ["N", 0.3333, 0.1667, 0.4031], ["N", 0.5, 0.5, 0.4031], ["N", 0.6667, 0.8333, 0.4031], ["N", 0.5, 0.0, 0.4031], ["N", 0.6667, 0.3333, 0.4031], ["N", 0.8333, 0.6667, 0.4031], ["N", 0.8333, 0.1667, 0.4031], ["Ga", 0.0, 0.5, 0.3629], ["Ga", 0.1667, 0.8333, 0.3629], ["Ga", 0.0, 0.0, 0.3629], ["Ga", 0.1667, 0.3333, 0.3629], ["Ga", 0.3333, 0.6667, 0.3629], ["Ga", 0.3333, 0.1667, 0.3629], ["Ga", 0.5, 0.5, 0.3629], ["Ga", 0.6667, 0.8333, 0.3629], ["Ga", 0.5, 0.0, 0.3629], ["Ga", 0.6667, 0.3333, 0.3629], ["Ga", 0.8333, 0.6667, 0.3629], ["Ga", 0.8333, 0.1667, 0.3629], ["N", 0.1667, 0.6667, 0.3498], ["N", 0.3333, 1.0, 0.3498], ["N", 0.1667, 0.1667, 0.3498], ["N", 0.3333, 0.5, 0.3498], ["N", 0.5, 0.8333, 0.3498], ["N", 0.5, 0.3333, 0.3498], ["N", 0.6667, 0.6667, 0.3498], ["N", 0.8333, 1.0, 0.3498], ["N", 0.6667, 0.1667, 0.3498], ["N", 0.8333, 0.5, 0.3498], ["N", 0.0, 0.8333, 0.3498], ["N", 1.0, 0.3333, 0.3498], ["H", 0.3333, 1.0, 0.3288], ["H", 0.1667, 0.1667, 0.3288], ["H", 0.3333, 0.5, 0.3288], ["H", 0.5, 0.8333, 0.3288], ["H", 0.6667, 0.6667, 0.3288], ["H", 0.6667, 0.1667, 0.3288], ["H", 0.8333, 0.5, 0.3288], ["H", 0.0, 0.8333, 0.3288], ["H", 1.0, 0.3333, 0.3288], ["Ga", 0.0004, 0.4994, 0.9983], ["Ga", 0.1641, 0.8333, 0.999], ["Ga", 0.9985, 0.9965, 0.9981], ["Ga", 0.1691, 0.3361, 0.0005], ["Ga", 0.3311, 0.671, 0.9982], ["Ga", 0.3305, 0.1664, 0.0064], ["Ga", 0.5007, 0.5098, 0.9977], ["Ga", 0.6676, 0.837, 0.0076], ["Ga", 0.5046, 0.0079, 0.9971], ["Ga", 0.6704, 0.3377, 0.0065], ["Ga", 0.8354, 0.6729, 0.0012], ["Ga", 0.8396, 0.1708, 0.998], ["N", 0.1658, 0.6677, 0.013], ["N", 0.3363, 0.0016, 0.0127], ["N", 0.1649, 0.166, 0.0139], ["N", 0.3357, 0.5066, 0.0129], ["N", 0.4996, 0.8392, 0.0123], ["N", 0.5002, 0.3381, 0.0115], ["N", 0.6655, 0.6684, 0.0144], ["N", 0.8348, 0.0036, 0.0137], ["N", 0.67, 0.1698, 0.0127], ["N", 0.8342, 0.5041, 0.0141], ["N", 0.0028, 0.8366, 0.0141], ["N", 0.0015, 0.3348, 0.0132], ["Ga", 0.1663, 0.6663, 0.0527], ["Ga", 0.3332, 0.9978, 0.0535], ["Ga", 0.1642, 0.1663, 0.054], ["Ga", 0.3334, 0.5014, 0.0527], ["Ga", 0.4975, 0.8332, 0.0535], ["Ga", 0.5, 0.3354, 0.0542], ["Ga", 0.6667, 0.6654, 0.0543], ["Ga", 0.8359, 0.0025, 0.0539], ["Ga", 0.6675, 0.1649, 0.0534], ["Ga", 0.8362, 0.5024, 0.0541], ["Ga", 0.0012, 0.8346, 0.0533], ["Ga", 0.0002, 0.334, 0.0529], ["N", 0.0, 0.5, 0.0665], ["N", 0.1667, 0.8333, 0.0665], ["N", 0.0, 0.0, 0.0665], ["N", 0.1667, 0.3333, 0.0665], ["N", 0.3333, 0.6667, 0.0665], ["N", 0.3333, 0.1667, 0.0665], ["N", 0.5, 0.5, 0.0665], ["N", 0.6667, 0.8333, 0.0665], ["N", 0.5, 0.0, 0.0665], ["N", 0.6667, 0.3333, 0.0665], ["N", 0.8333, 0.6667, 0.0665], ["N", 0.8333, 0.1667, 0.0665], ["Ga", 0.0, 0.5, 0.1067], ["Ga", 0.1667, 0.8333, 0.1067], ["Ga", 0.0, 0.0, 0.1067], ["Ga", 0.1667, 0.3333, 0.1067], ["Ga", 0.3333, 0.6667, 0.1067], ["Ga", 0.3333, 0.1667, 0.1067], ["Ga", 0.5, 0.5, 0.1067], ["Ga", 0.6667, 0.8333, 0.1067], ["Ga", 0.5, 0.0, 0.1067], ["Ga", 0.6667, 0.3333, 0.1067], ["Ga", 0.8333, 0.6667, 0.1067], ["Ga", 0.8333, 0.1667, 0.1067], ["N", 0.1667, 0.6667, 0.1198], ["N", 0.3333, 1.0, 0.1198], ["N", 0.1667, 0.1667, 0.1198], ["N", 0.3333, 0.5, 0.1198], ["N", 0.5, 0.8333, 0.1198], ["N", 0.5, 0.3333, 0.1198], ["N", 0.6667, 0.6667, 0.1198], ["N", 0.8333, 1.0, 0.1198], ["N", 0.6667, 0.1667, 0.1198], ["N", 0.8333, 0.5, 0.1198], ["N", 0.0, 0.8333, 0.1198], ["N", 1.0, 0.3333, 0.1198], ["Ga", 0.1667, 0.6667, 0.16], ["Ga", 0.3333, 1.0, 0.16], ["Ga", 0.1667, 0.1667, 0.16], ["Ga", 0.3333, 0.5, 0.16], ["Ga", 0.5, 0.8333, 0.16], ["Ga", 0.5, 0.3333, 0.16], ["Ga", 0.6667, 0.6667, 0.16], ["Ga", 0.8333, 1.0, 0.16], ["Ga", 0.6667, 0.1667, 0.16], ["Ga", 0.8333, 0.5, 0.16], ["Ga", 0.0, 0.8333, 0.16], ["Ga", 1.0, 0.3333, 0.16], ["N", 0.0, 0.5, 0.1732], ["N", 0.1667, 0.8333, 0.1732], ["N", 0.0, 0.0, 0.1732], ["N", 0.1667, 0.3333, 0.1732], ["N", 0.3333, 0.6667, 0.1732], ["N", 0.3333, 0.1667, 0.1732], ["N", 0.5, 0.5, 0.1732], ["N", 0.6667, 0.8333, 0.1732], ["N", 0.5, 0.0, 0.1732], ["N", 0.6667, 0.3333, 0.1732], ["N", 0.8333, 0.6667, 0.1732], ["N", 0.8333, 0.1667, 0.1732], ["Ga", 0.0, 0.5, 0.2134], ["Ga", 0.1667, 0.8333, 0.2134], ["Ga", 0.0, 0.0, 0.2134], ["Ga", 0.1667, 0.3333, 0.2134], ["Ga", 0.3333, 0.6667, 0.2134], ["Ga", 0.3333, 0.1667, 0.2134], ["Ga", 0.5, 0.5, 0.2134], ["Ga", 0.6667, 0.8333, 0.2134], ["Ga", 0.5, 0.0, 0.2134], ["Ga", 0.6667, 0.3333, 0.2134], ["Ga", 0.8333, 0.6667, 0.2134], ["Ga", 0.8333, 0.1667, 0.2134], ["N", 0.1667, 0.6667, 0.2265], ["N", 0.3333, 1.0, 0.2265], ["N", 0.1667, 0.1667, 0.2265], ["N", 0.3333, 0.5, 0.2265], ["N", 0.5, 0.8333, 0.2265], ["N", 0.5, 0.3333, 0.2265], ["N", 0.6667, 0.6667, 0.2265], ["N", 0.8333, 1.0, 0.2265], ["N", 0.6667, 0.1667, 0.2265], ["N", 0.8333, 0.5, 0.2265], ["N", 0.0, 0.8333, 0.2265], ["N", 1.0, 0.3333, 0.2265], ["H", 0.3333, 1.0, 0.2475], ["H", 0.1667, 0.1667, 0.2475], ["H", 0.3333, 0.5, 0.2475], ["H", 0.5, 0.8333, 0.2475], ["H", 0.6667, 0.6667, 0.2475], ["H", 0.6667, 0.1667, 0.2475], ["H", 0.8333, 0.5, 0.2475], ["H", 0.0, 0.8333, 0.2475], ["H", 1.0, 0.3333, 0.2475], ["Y", 0.6686, 0.4776, 0.8792], ["Y", 0.371, 0.912, 0.8158], ["O", 0.3319, 0.1438, 0.6127], ["O", 0.5216, 0.0073, 0.6141], ["Y", 0.3353, 0.8554, 0.935], ["O", 0.0432, 0.27, 0.6673], ["O", 0.0126, 0.9944, 0.6745], ["O", 0.1888, 0.8462, 0.6655], ["Y", 0.2544, 0.2732, 0.8776], ["Y", 0.6694, 0.2047, 0.6339], ["Y", 0.5366, 0.1512, 0.8712], ["O", 0.2553, 0.8015, 0.7767], ["Y", 0.1352, 0.1846, 0.6997], ["Y", 0.8196, 0.697, 0.8258], ["Y", 0.5597, 0.069, 0.6963], ["O", 0.18, 0.3719, 0.9056], ["O", 0.1923, 0.4637, 0.7829], ["O", 0.5118, 0.9651, 0.9013], ["Y", 0.1472, 0.4456, 0.6371], ["O", 0.76, 0.1563, 0.6725], ["O", 0.3111, 0.2892, 0.7276], ["O", 0.0288, 0.1837, 0.8541], ["O", 0.6105, 0.3304, 0.841], ["O", 0.7573, 0.8144, 0.728], ["Y", 0.2242, 0.742, 0.7002], ["O", 0.1523, 0.7309, 0.9073], ["O", 0.075, 0.7678, 0.7256], ["O", 0.8019, 0.619, 0.9112], ["O", 0.6431, 0.3607, 0.6141], ["O", 0.7291, 0.2916, 0.8976], ["Y", 0.0347, 0.1722, 0.9361], ["O", 0.7572, 0.2342, 0.7882], ["Y", 0.7032, 0.6583, 0.6418], ["O", 0.8325, 0.1616, 0.6155], ["O", 0.5447, 0.9677, 0.7875], ["O", 0.8621, 0.6793, 0.6133], ["O", 0.7125, 0.834, 0.6634], ["O", 0.4804, 0.661, 0.7723], ["O", 0.3685, 0.0695, 0.8409], ["Y", 0.67, 0.651, 0.7624], ["O", 0.8551, 0.6513, 0.6713], ["Y", 0.3249, 0.4754, 0.747], ["Y", 0.072, 0.7283, 0.8663], ["Y", 0.8, 0.3835, 0.8194], ["O", 0.87, 0.5518, 0.8557], ["O", 0.8753, 0.1422, 0.9045], ["O", 0.3114, 0.6528, 0.6169], ["Y", 0.5919, 0.1595, 0.7603], ["O", 0.3101, 0.3607, 0.8306], ["O", 0.1188, 0.0878, 0.9023], ["Y", 0.3229, 0.5112, 0.9373], ["Y", 0.4343, 0.2705, 0.8144], ["O", 0.6229, 0.2679, 0.7214], ["O", 0.574, 0.4876, 0.796], ["Y", 0.4509, 0.828, 0.7532], ["O", 0.3741, 0.9544, 0.7269], ["O", 0.9008, 0.592, 0.7971], ["O", 0.9963, 0.2476, 0.7246], ["Y", 0.6995, 0.1314, 0.9279], ["Y", 0.4936, 0.3481, 0.7008], ["Y", 0.9403, 0.9886, 0.8784], ["Y", 0.9334, 0.8186, 0.7028], ["O", 0.0844, 0.5453, 0.6741], ["O", 0.4894, 0.6357, 0.9091], ["O", 0.4467, 0.8423, 0.6785], ["O", 0.9802, 0.8508, 0.852], ["O", 0.1735, 0.8359, 0.6143], ["O", 0.9928, 0.0021, 0.6166], ["Y", 0.5613, 0.8017, 0.8806], ["Y", 0.6926, 0.6991, 0.9335], ["O", 0.9887, 0.9986, 0.962], ["O", 0.8293, 0.6848, 0.9649], ["O", 0.53, 0.5456, 0.6124], ["O", 0.9735, 0.4931, 0.9622], ["O", 0.7334, 0.154, 0.8472], ["O", 0.541, 0.5413, 0.7275], ["Y", 0.9298, 0.3352, 0.6934], ["O", 0.7261, 0.7944, 0.8008], ["O", 0.0521, 0.0111, 0.7333], ["O", 0.4587, 0.2939, 0.8878], ["O", 0.1975, 0.7234, 0.8331], ["Y", 0.7247, 0.0181, 0.8117], ["O", 0.2272, 0.3384, 0.6138], ["Y", 0.1695, 0.0168, 0.642], ["O", 0.5334, 0.208, 0.6664], ["Y", 0.4921, 0.6167, 0.8177], ["O", 0.1672, 0.833, 0.9619], ["O", 0.1911, 0.3316, 0.9641], ["O", 0.5282, 0.5205, 0.6705], ["Y", 0.1055, 0.6006, 0.7965], ["O", 0.3461, 0.6492, 0.7217], ["Y", 0.5575, 0.7087, 0.6958], ["Y", 0.979, 0.6566, 0.9392], ["O", 0.3358, 0.6905, 0.9605], ["O", 0.5129, 0.5423, 0.9612], ["Y", 0.8737, 0.0469, 0.7464], ["O", 0.6516, 0.0148, 0.735], ["O", 0.8431, 0.1652, 0.9612], ["O", 0.3876, 0.1161, 0.7807], ["O", 0.9277, 0.1011, 0.7894], ["Y", 0.8742, 0.0506, 0.6489], ["Y", 0.2113, 0.9561, 0.751], ["Y", 0.0047, 0.6572, 0.6414], ["O", 0.9971, 0.4845, 0.6157], ["Y", 0.9161, 0.2918, 0.8728], ["O", 0.5129, 0.0264, 0.96], ["Y", 0.4322, 0.341, 0.6339], ["Y", 0.3603, 0.8441, 0.6372], ["O", 0.0064, 0.4102, 0.8298], ["Y", 0.0903, 0.2862, 0.8124], ["O", 0.6295, 0.631, 0.8528], ["O", 0.296, 0.2209, 0.6691], ["O", 0.5166, 0.8252, 0.8363], ["O", 0.7495, 0.8631, 0.9019]]}, "structure_after_r2scan": {"lattice_angstrom": [[9.567, 5.524, 0.0], [-9.567, 5.524, 0.0], [0.0, 0.0, 48.682]], "sites_fractional": [["Ga", 0.9982, 0.4968, 0.5773], ["Ga", 0.1686, 0.8348, 0.5773], ["Ga", 0.002, 0.0006, 0.5793], ["Ga", 0.1761, 0.3318, 0.5769], ["Ga", 0.3278, 0.6621, 0.5795], ["Ga", 0.3319, 0.1621, 0.5755], ["Ga", 0.5033, 0.5089, 0.5755], ["Ga", 0.6669, 0.8337, 0.5691], ["Ga", 0.5032, 0.0011, 0.5751], ["Ga", 0.6619, 0.3423, 0.5782], ["Ga", 0.8413, 0.6706, 0.5765], ["Ga", 0.8355, 0.1685, 0.5783], ["N", 0.1652, 0.6655, 0.5641], ["N", 0.3359, 0.998, 0.5626], ["N", 0.165, 0.1629, 0.563], ["N", 0.3349, 0.5046, 0.563], ["N", 0.4962, 0.8282, 0.5633], ["N", 0.4962, 0.3365, 0.563], ["N", 0.6742, 0.6704, 0.5621], ["N", 0.8353, 0.0019, 0.5638], ["N", 0.6699, 0.1741, 0.5643], ["N", 0.8333, 0.4997, 0.5636], ["N", 0.0046, 0.8385, 0.5634], ["N", 0.0049, 0.3321, 0.5645], ["Ga", 0.1664, 0.6666, 0.524], ["Ga", 0.3328, 0.9994, 0.523], ["Ga", 0.1662, 0.1661, 0.5234], ["Ga", 0.333, 0.5009, 0.5234], ["Ga", 0.4968, 0.8318, 0.5226], ["Ga", 0.4996, 0.3334, 0.5233], ["Ga", 0.6679, 0.6653, 0.5221], ["Ga", 0.8365, 0.0027, 0.523], ["Ga", 0.6679, 0.169, 0.5239], ["Ga", 0.8333, 0.4994, 0.5236], ["Ga", 0.0012, 0.8348, 0.5237], ["Ga", 0.0012, 0.3336, 0.524], ["N", 0.0, 0.5, 0.5098], ["N", 0.1667, 0.8333, 0.5098], ["N", 0.0, 0.0, 0.5098], ["N", 0.1667, 0.3333, 0.5098], ["N", 0.3333, 0.6667, 0.5098], ["N", 0.3333, 0.1667, 0.5098], ["N", 0.5, 0.5, 0.5098], ["N", 0.6667, 0.8333, 0.5098], ["N", 0.5, 0.0, 0.5098], ["N", 0.6667, 0.3333, 0.5098], ["N", 0.8333, 0.6667, 0.5098], ["N", 0.8333, 0.1667, 0.5098], ["Ga", 0.0, 0.5, 0.4696], ["Ga", 0.1667, 0.8333, 0.4696], ["Ga", 0.0, 0.0, 0.4696], ["Ga", 0.1667, 0.3333, 0.4696], ["Ga", 0.3333, 0.6667, 0.4696], ["Ga", 0.3333, 0.1667, 0.4696], ["Ga", 0.5, 0.5, 0.4696], ["Ga", 0.6667, 0.8333, 0.4696], ["Ga", 0.5, 0.0, 0.4696], ["Ga", 0.6667, 0.3333, 0.4696], ["Ga", 0.8333, 0.6667, 0.4696], ["Ga", 0.8333, 0.1667, 0.4696], ["N", 0.1667, 0.6667, 0.4565], ["N", 0.3333, 1.0, 0.4565], ["N", 0.1667, 0.1667, 0.4565], ["N", 0.3333, 0.5, 0.4565], ["N", 0.5, 0.8333, 0.4565], ["N", 0.5, 0.3333, 0.4565], ["N", 0.6667, 0.6667, 0.4565], ["N", 0.8333, 1.0, 0.4565], ["N", 0.6667, 0.1667, 0.4565], ["N", 0.8333, 0.5, 0.4565], ["N", 0.0, 0.8333, 0.4565], ["N", 1.0, 0.3333, 0.4565], ["Ga", 0.1667, 0.6667, 0.4163], ["Ga", 0.3333, 1.0, 0.4163], ["Ga", 0.1667, 0.1667, 0.4163], ["Ga", 0.3333, 0.5, 0.4163], ["Ga", 0.5, 0.8333, 0.4163], ["Ga", 0.5, 0.3333, 0.4163], ["Ga", 0.6667, 0.6667, 0.4163], ["Ga", 0.8333, 1.0, 0.4163], ["Ga", 0.6667, 0.1667, 0.4163], ["Ga", 0.8333, 0.5, 0.4163], ["Ga", 0.0, 0.8333, 0.4163], ["Ga", 1.0, 0.3333, 0.4163], ["N", 0.0, 0.5, 0.4031], ["N", 0.1667, 0.8333, 0.4031], ["N", 0.0, 0.0, 0.4031], ["N", 0.1667, 0.3333, 0.4031], ["N", 0.3333, 0.6667, 0.4031], ["N", 0.3333, 0.1667, 0.4031], ["N", 0.5, 0.5, 0.4031], ["N", 0.6667, 0.8333, 0.4031], ["N", 0.5, 0.0, 0.4031], ["N", 0.6667, 0.3333, 0.4031], ["N", 0.8333, 0.6667, 0.4031], ["N", 0.8333, 0.1667, 0.4031], ["Ga", 0.0, 0.5, 0.3629], ["Ga", 0.1667, 0.8333, 0.3629], ["Ga", 0.0, 0.0, 0.3629], ["Ga", 0.1667, 0.3333, 0.3629], ["Ga", 0.3333, 0.6667, 0.3629], ["Ga", 0.3333, 0.1667, 0.3629], ["Ga", 0.5, 0.5, 0.3629], ["Ga", 0.6667, 0.8333, 0.3629], ["Ga", 0.5, 0.0, 0.3629], ["Ga", 0.6667, 0.3333, 0.3629], ["Ga", 0.8333, 0.6667, 0.3629], ["Ga", 0.8333, 0.1667, 0.3629], ["N", 0.1667, 0.6667, 0.3498], ["N", 0.3333, 1.0, 0.3498], ["N", 0.1667, 0.1667, 0.3498], ["N", 0.3333, 0.5, 0.3498], ["N", 0.5, 0.8333, 0.3498], ["N", 0.5, 0.3333, 0.3498], ["N", 0.6667, 0.6667, 0.3498], ["N", 0.8333, 1.0, 0.3498], ["N", 0.6667, 0.1667, 0.3498], ["N", 0.8333, 0.5, 0.3498], ["N", 0.0, 0.8333, 0.3498], ["N", 1.0, 0.3333, 0.3498], ["H", 0.3333, 1.0, 0.3288], ["H", 0.1667, 0.1667, 0.3288], ["H", 0.3333, 0.5, 0.3288], ["H", 0.5, 0.8333, 0.3288], ["H", 0.6667, 0.6667, 0.3288], ["H", 0.6667, 0.1667, 0.3288], ["H", 0.8333, 0.5, 0.3288], ["H", 0.0, 0.8333, 0.3288], ["H", 1.0, 0.3333, 0.3288], ["Ga", 0.0007, 0.4987, 0.9979], ["Ga", 0.1629, 0.8319, 0.999], ["Ga", 0.999, 0.9981, 0.9969], ["Ga", 0.1716, 0.3367, 0.9999], ["Ga", 0.3315, 0.6692, 0.9971], ["Ga", 0.3308, 0.1666, 0.0058], ["Ga", 0.5044, 0.5124, 0.9976], ["Ga", 0.668, 0.837, 0.0071], ["Ga", 0.5032, 0.0055, 0.9961], ["Ga", 0.6715, 0.3375, 0.0057], ["Ga", 0.8354, 0.6733, 0.0004], ["Ga", 0.8375, 0.1688, 0.9969], ["N", 0.1671, 0.6669, 0.0126], ["N", 0.3358, 0.0012, 0.0122], ["N", 0.1655, 0.1663, 0.0137], ["N", 0.338, 0.5072, 0.0127], ["N", 0.499, 0.8377, 0.0119], ["N", 0.5012, 0.3387, 0.0113], ["N", 0.668, 0.6697, 0.0145], ["N", 0.8352, 0.0038, 0.0134], ["N", 0.6684, 0.1684, 0.0122], ["N", 0.8349, 0.5048, 0.0137], ["N", 0.0022, 0.8374, 0.0136], ["N", 0.0015, 0.3331, 0.0125], ["Ga", 0.1666, 0.6661, 0.0524], ["Ga", 0.3332, 0.9978, 0.053], ["Ga", 0.1641, 0.1663, 0.0536], ["Ga", 0.3336, 0.5016, 0.0525], ["Ga", 0.4972, 0.833, 0.053], ["Ga", 0.5001, 0.3355, 0.0539], ["Ga", 0.6671, 0.6658, 0.0542], ["Ga", 0.8361, 0.0026, 0.0534], ["Ga", 0.6673, 0.1647, 0.0529], ["Ga", 0.8362, 0.5027, 0.0537], ["Ga", 0.0009, 0.8348, 0.0529], ["Ga", 0.0, 0.3336, 0.0523], ["N", 0.0, 0.5, 0.0665], ["N", 0.1667, 0.8333, 0.0665], ["N", 0.0, 0.0, 0.0665], ["N", 0.1667, 0.3333, 0.0665], ["N", 0.3333, 0.6667, 0.0665], ["N", 0.3333, 0.1667, 0.0665], ["N", 0.5, 0.5, 0.0665], ["N", 0.6667, 0.8333, 0.0665], ["N", 0.5, 0.0, 0.0665], ["N", 0.6667, 0.3333, 0.0665], ["N", 0.8333, 0.6667, 0.0665], ["N", 0.8333, 0.1667, 0.0665], ["Ga", 0.0, 0.5, 0.1067], ["Ga", 0.1667, 0.8333, 0.1067], ["Ga", 0.0, 0.0, 0.1067], ["Ga", 0.1667, 0.3333, 0.1067], ["Ga", 0.3333, 0.6667, 0.1067], ["Ga", 0.3333, 0.1667, 0.1067], ["Ga", 0.5, 0.5, 0.1067], ["Ga", 0.6667, 0.8333, 0.1067], ["Ga", 0.5, 0.0, 0.1067], ["Ga", 0.6667, 0.3333, 0.1067], ["Ga", 0.8333, 0.6667, 0.1067], ["Ga", 0.8333, 0.1667, 0.1067], ["N", 0.1667, 0.6667, 0.1198], ["N", 0.3333, 1.0, 0.1198], ["N", 0.1667, 0.1667, 0.1198], ["N", 0.3333, 0.5, 0.1198], ["N", 0.5, 0.8333, 0.1198], ["N", 0.5, 0.3333, 0.1198], ["N", 0.6667, 0.6667, 0.1198], ["N", 0.8333, 1.0, 0.1198], ["N", 0.6667, 0.1667, 0.1198], ["N", 0.8333, 0.5, 0.1198], ["N", 0.0, 0.8333, 0.1198], ["N", 1.0, 0.3333, 0.1198], ["Ga", 0.1667, 0.6667, 0.16], ["Ga", 0.3333, 1.0, 0.16], ["Ga", 0.1667, 0.1667, 0.16], ["Ga", 0.3333, 0.5, 0.16], ["Ga", 0.5, 0.8333, 0.16], ["Ga", 0.5, 0.3333, 0.16], ["Ga", 0.6667, 0.6667, 0.16], ["Ga", 0.8333, 1.0, 0.16], ["Ga", 0.6667, 0.1667, 0.16], ["Ga", 0.8333, 0.5, 0.16], ["Ga", 0.0, 0.8333, 0.16], ["Ga", 1.0, 0.3333, 0.16], ["N", 0.0, 0.5, 0.1732], ["N", 0.1667, 0.8333, 0.1732], ["N", 0.0, 0.0, 0.1732], ["N", 0.1667, 0.3333, 0.1732], ["N", 0.3333, 0.6667, 0.1732], ["N", 0.3333, 0.1667, 0.1732], ["N", 0.5, 0.5, 0.1732], ["N", 0.6667, 0.8333, 0.1732], ["N", 0.5, 0.0, 0.1732], ["N", 0.6667, 0.3333, 0.1732], ["N", 0.8333, 0.6667, 0.1732], ["N", 0.8333, 0.1667, 0.1732], ["Ga", 0.0, 0.5, 0.2134], ["Ga", 0.1667, 0.8333, 0.2134], ["Ga", 0.0, 0.0, 0.2134], ["Ga", 0.1667, 0.3333, 0.2134], ["Ga", 0.3333, 0.6667, 0.2134], ["Ga", 0.3333, 0.1667, 0.2134], ["Ga", 0.5, 0.5, 0.2134], ["Ga", 0.6667, 0.8333, 0.2134], ["Ga", 0.5, 0.0, 0.2134], ["Ga", 0.6667, 0.3333, 0.2134], ["Ga", 0.8333, 0.6667, 0.2134], ["Ga", 0.8333, 0.1667, 0.2134], ["N", 0.1667, 0.6667, 0.2265], ["N", 0.3333, 1.0, 0.2265], ["N", 0.1667, 0.1667, 0.2265], ["N", 0.3333, 0.5, 0.2265], ["N", 0.5, 0.8333, 0.2265], ["N", 0.5, 0.3333, 0.2265], ["N", 0.6667, 0.6667, 0.2265], ["N", 0.8333, 1.0, 0.2265], ["N", 0.6667, 0.1667, 0.2265], ["N", 0.8333, 0.5, 0.2265], ["N", 0.0, 0.8333, 0.2265], ["N", 1.0, 0.3333, 0.2265], ["H", 0.3333, 1.0, 0.2475], ["H", 0.1667, 0.1667, 0.2475], ["H", 0.3333, 0.5, 0.2475], ["H", 0.5, 0.8333, 0.2475], ["H", 0.6667, 0.6667, 0.2475], ["H", 0.6667, 0.1667, 0.2475], ["H", 0.8333, 0.5, 0.2475], ["H", 0.0, 0.8333, 0.2475], ["H", 1.0, 0.3333, 0.2475], ["Y", 0.6341, 0.4967, 0.8771], ["Y", 0.3324, 0.8782, 0.822], ["O", 0.3251, 0.1475, 0.6127], ["O", 0.5194, 0.9896, 0.6121], ["Y", 0.3198, 0.8418, 0.9345], ["O", 0.0362, 0.2604, 0.6673], ["O", 0.0082, 0.9834, 0.6743], ["O", 0.1736, 0.831, 0.6672], ["Y", 0.2226, 0.2755, 0.8767], ["Y", 0.6511, 0.182, 0.6341], ["Y", 0.4813, 0.1449, 0.8779], ["O", 0.2295, 0.7893, 0.7801], ["Y", 0.1172, 0.1685, 0.7009], ["Y", 0.8022, 0.7321, 0.8234], ["Y", 0.5453, 0.0413, 0.6978], ["O", 0.1896, 0.3839, 0.9078], ["O", 0.187, 0.4862, 0.7869], ["O", 0.4739, 0.9419, 0.8996], ["Y", 0.1409, 0.447, 0.6378], ["O", 0.7474, 0.1493, 0.6731], ["O", 0.2881, 0.2842, 0.7285], ["O", 0.0149, 0.2147, 0.8537], ["O", 0.589, 0.306, 0.8451], ["O", 0.7453, 0.7912, 0.7269], ["Y", 0.2112, 0.7242, 0.7015], ["O", 0.1325, 0.7384, 0.9066], ["O", 0.0589, 0.7465, 0.7262], ["O", 0.8121, 0.6422, 0.9061], ["O", 0.6314, 0.3483, 0.6158], ["O", 0.6857, 0.2529, 0.897], ["Y", 0.0323, 0.1895, 0.9357], ["O", 0.6915, 0.2261, 0.7921], ["Y", 0.6967, 0.6509, 0.6426], ["O", 0.8252, 0.154, 0.6158], ["O", 0.5056, 0.9503, 0.792], ["O", 0.8572, 0.6775, 0.6135], ["O", 0.7068, 0.8268, 0.6641], ["O", 0.471, 0.6422, 0.7748], ["O", 0.3384, 0.0547, 0.8427], ["Y", 0.6668, 0.6406, 0.7637], ["O", 0.8452, 0.6372, 0.6711], ["Y", 0.311, 0.4666, 0.7497], ["Y", 0.0137, 0.7368, 0.8702], ["Y", 0.7438, 0.4158, 0.8136], ["O", 0.8219, 0.5696, 0.8502], ["O", 0.8854, 0.1824, 0.9033], ["O", 0.3053, 0.6563, 0.6179], ["Y", 0.5452, 0.1323, 0.7603], ["O", 0.2888, 0.35, 0.8289], ["O", 0.0866, 0.0915, 0.9], ["Y", 0.3452, 0.5107, 0.9364], ["Y", 0.4043, 0.2411, 0.8162], ["O", 0.5847, 0.2394, 0.7201], ["O", 0.5677, 0.4716, 0.7999], ["Y", 0.4257, 0.8056, 0.7582], ["O", 0.3589, 0.9352, 0.7304], ["O", 0.8655, 0.6213, 0.79], ["O", 0.9646, 0.2133, 0.7237], ["Y", 0.6849, 0.0882, 0.9248], ["Y", 0.4704, 0.3424, 0.7034], ["Y", 0.8991, 0.0152, 0.8773], ["Y", 0.9254, 0.8035, 0.7024], ["O", 0.0737, 0.5334, 0.6745], ["O", 0.5158, 0.6231, 0.905], ["O", 0.4334, 0.8164, 0.681], ["O", 0.9411, 0.8724, 0.8528], ["O", 0.1739, 0.8385, 0.6152], ["O", 0.9962, 0.0029, 0.6171], ["Y", 0.5419, 0.7972, 0.8771], ["Y", 0.7047, 0.7201, 0.9323], ["O", 0.9903, 0.0093, 0.961], ["O", 0.8292, 0.6867, 0.9639], ["O", 0.5274, 0.5465, 0.6121], ["O", 0.9705, 0.4889, 0.9619], ["O", 0.7112, 0.0537, 0.8526], ["O", 0.5249, 0.5277, 0.7297], ["Y", 0.9198, 0.3208, 0.6933], ["O", 0.7382, 0.8327, 0.7918], ["O", 0.0359, 0.9918, 0.7337], ["O", 0.4299, 0.3054, 0.8879], ["O", 0.122, 0.7215, 0.8343], ["Y", 0.7119, 0.0333, 0.808], ["O", 0.2223, 0.3424, 0.6138], ["Y", 0.1747, 0.0141, 0.6437], ["O", 0.474, 0.0976, 0.6618], ["Y", 0.4359, 0.5785, 0.8181], ["O", 0.1569, 0.8232, 0.9621], ["O", 0.203, 0.337, 0.9638], ["O", 0.5187, 0.5127, 0.6712], ["Y", 0.0612, 0.5998, 0.7977], ["O", 0.3282, 0.6337, 0.7249], ["Y", 0.55, 0.6999, 0.6974], ["Y", 0.9723, 0.6508, 0.9391], ["O", 0.3367, 0.6815, 0.959], ["O", 0.5321, 0.5571, 0.9615], ["Y", 0.8512, 0.0147, 0.7481], ["O", 0.6299, 0.9874, 0.7398], ["O", 0.8289, 0.1532, 0.9602], ["O", 0.3528, 0.1119, 0.7794], ["O", 0.9151, 0.129, 0.7875], ["Y", 0.8721, 0.0439, 0.6487], ["Y", 0.1855, 0.9317, 0.7529], ["Y", 0.0008, 0.6539, 0.6415], ["O", 0.9947, 0.484, 0.6154], ["Y", 0.85, 0.2749, 0.8677], ["O", 0.502, 0.0102, 0.9588], ["Y", 0.4123, 0.3449, 0.6334], ["Y", 0.3625, 0.8544, 0.6401], ["O", 0.9385, 0.3974, 0.8248], ["Y", 0.0648, 0.2987, 0.8123], ["O", 0.6096, 0.6544, 0.8497], ["O", 0.2958, 0.22, 0.6708], ["O", 0.4188, 0.7486, 0.8389], ["O", 0.7205, 0.9008, 0.9083]]}, "definitions": "The barrier for holes is the channel's valence edge less the insulator's, and that for electrons is the insulator's conduction edge less the channel's. By our own rule, the glass's valence edge passes over one filled level for every 20 anions, which in oxides usually puts it 0.2 to 0.7 eV under the highest, and with nitrogen can put it further. Its conduction edge passes over up to as many empty levels that are spread over fewer than ten atoms.", "notes_on_the_results": {"known_limit": "Against 12 measured cases on GaN and SiC, ten of this method's conduction edges were within about 0.8 eV, as often high as low. MgO's was about 3 eV too low, and that of an oxide of Al and Ti 1.5 eV too high. So a change in the barrier for electrons between insulators was no better than predicting none. "}, "run_times": ["r²SCAN and HSE06 on the channel's crystal (4 atoms): 11 s on 16 vCPUs (Intel Xeon).", "melt, quench and vibrations of the glass with PET-MAD, 6 runs (100 atoms): 794 to 1,457 s each on 4 vCPUs (AMD EPYC, Intel Xeon).", "r²SCAN relaxation of the glass in the DFT code, 6 runs (100 atoms): 71 to 793 s each on 16 vCPUs (AMD EPYC, Intel Xeon).", "levels of the glass in the DFT code, once with HSE06 and twice with dielectric-dependent PBE0, 6 runs (100 atoms): 268 to 374 s each on 16 vCPUs (AMD EPYC, Intel Xeon).", "melt and quench of the insulator on the channel with PET-MAD, 10 runs (282 atoms): 665 to 1,709 s each on 16 vCPUs (AMD EPYC, Intel Xeon).", "r²SCAN relaxation of the stack in the DFT code, 10 runs (372 atoms): 448 to 939 s each on 16 vCPUs (AMD EPYC, Intel Xeon)."]}